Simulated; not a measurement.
{"formula": "Cu2O", "space_group": "Cmcm", "property": "refractive index and optical absorption", "method": {"name": "r²SCAN by independent particles, moved to HSE06's gap, without excitons, local fields, phonons or spin–orbit coupling", "program": "dft", "known_error": "In our tests on 54 crystals with direct gaps over 1.2 eV, it missed the refractive index measured below the gap by 3% on average, while Abbe numbers were about a quarter too high, and absorption near the edge was often only half the measured."}, "notes": ["The onsets share the error of HSE06's gap. In our tests on 80 compounds of Cu or Ag, HSE06 missed the measured gap by 0.35 eV on average, and was usually too narrow.", "Coordinates of k are in the reciprocal axes of the conventional cell.", "The remaining notes are on the crystal's structure and ground state.", "r²SCAN binds monovalent Cu in oxides too weakly against divalent Cu and the metal, by about 0.1 eV for each Cu atom in our test against measurement. So it makes Cu₂O unstable against CuO and Cu, though the real one is stable.", "r²SCAN puts Cu's and Ag's filled d levels too high, so such a compound's gap is typically 0.8 to 1.5 eV too narrow, and can close."], "caution": "The crystal's structure or ground state is in some doubt; see the notes after the results.", "values": {"refractive_index_at_long_wavelengths": 2.53, "electronic_permittivity": 6.43, "refractive_index_at_589_nm": 2.77, "refractive_index_at_589_nm_by_polarisation": {"along a": 2.78, "along b": 2.77, "along c": 2.77}, "birefringence_at_long_wavelengths": 0.027, "birefringence_at_589_nm": 0.009, "abbe_number": null, "onset_of_direct_absorption_at_1_per_μm_eV": 2.41, "onset_above_band_gap_eV": 0.51, "onset_of_direct_absorption_at_10_per_μm_eV": 3.3, "direct_absorption_at_589_nm_per_μm": 0, "efficiency_of_an_ideal_solar_cell_0.5_μm_thick_by_direct_absorption_percent": 10.0}, "measured": ["Measured on Cu2O (cubic, Pn-3m): electronic permittivity 6.5.", "Measured on Cu2O (phase not stated): electronic permittivity 6.46 (at 5 K or lower).", "Measured on Cu2O (Pn-3m): electronic permittivity 6.2 (298 K).", "Measured on Cu2O (cuprite, Pn-3m): refractive index 2.848 (single crystal, at 589 nm).", "Measured on Cu2O (cuprite, Pn-3m): refractive index 2.849 (at 671 nm).", "Measured on Cu2O (cuprite, Pn-3m): refractive index 2.849 (red light).", "Measured on Cu2O (Pn-3m): refractive index 2.85 (at 671 nm).", "Measured on Cu2O (cuprite, Pn-3m): refractive index 2.849 (298 K, red light).", "Measured on Cu2O (Pn-3m): refractive index 2.787 (at 589 nm)."], "structure": {"cell": {"a": 3.692, "b": 7.215, "c": 5.888}, "sites": [["Cu", "4a", 0, 0, 0], ["Cu", "4c", 0, 0.311, 0.25], ["O", "4c", 0, 0.8437, 0.25]], "relaxed_in": "r²SCAN", "starting_structure": "a calculated one from the Open Quantum Materials Database"}, "ground_state": {"method": "r²SCAN", "program": "dft", "energy_above_hull_meV_per_atom": 120, "magnetic_order": "none"}, "notes_on_the_results": {"notes": ["Every transition is moved up by 1.20 eV, which makes the least direct gap 2.41 eV, as in HSE06. The band gap in HSE06 is 1.90 eV, and without phonons nothing is absorbed between the two.", "The transition across r²SCAN's least direct gap, at a point near k = (0.11, 0, 0), is weak: its Kane energy 2|p|²/m is 0.19 eV, as a mean over polarisations (0.56 along a, 0.00 along b and 0.00 along c). No transition at that point up to 3.0 eV higher has a mean Kane energy of 1 eV.", "Some polarisation reaches 1 per μm at 2.41 eV, and at 3.19 eV all of them do, a spread of 0.79 eV. By axis, it is first reached at 2.41 eV along a, 2.48 eV along b and 3.19 eV along c.", "Up to 9 eV, the mean ε₂, smoothed, has peaks of 0.64 at 2.7 eV, 10 at 4.1 eV and 8.8 at 5.0 eV.", "The mean index rises by 0.2256 from 656 to 486 nm, for an Abbe number of 7.8, which doesn't count, since the crystal absorbs at or near those wavelengths.", "Sunlight (AM1.5G) offers 16.9 mA/cm² above the band gap of 1.90 eV, of which a film 500 nm thick on a mirror, with no reflection at its front, absorbs 6.9 by direct transitions. With only the radiative loss of a perfect absorber with that gap, a film's efficiency would be 10.0%. With so indirect a gap a real film also absorbs with a phonon's help, as silicon does, and could be far more efficient.", "The remaining notes are on the crystal's structure and ground state.", "Another structure of this formula, a measured one (COD 9007497) in space group Pn-3m, lies 93 meV per atom below the crystal."]}, "run_times": {"this_property": ["HSE06 single point with band energies (6 atoms, 240 k-points, bands at 2 k-points): 17 s on 16 vCPUs (AMD EPYC).", "r²SCAN single point with independent-particle optics, 2 runs (6 atoms, 400 k-points): 8 s (1 k-point for the optics, 9 empty bands) and 76 s (18 empty bands) on 4 vCPUs (AMD EPYC).", "Together these used 10 vCPU-minutes."]}}